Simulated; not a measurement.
{"formula": "TlPaOS2", "space_group": "P4/mmm", "property": "refractive index and optical absorption", "method": {"name": "r²SCAN with spin–orbit coupling, by independent particles, with the shift that would give HSE06's gap without the coupling, and without excitons, local fields or phonons", "program": "dft", "known_error": "In our tests it missed 15 measured gaps of compounds of Tl, Pb or Bi by 0.4 eV on average, mostly too low, and eight refractive indices were 4% too high."}, "notes": ["Each transition is smeared by 0.1 eV, which limits how well an onset is placed.", "r²SCAN misplaces the f levels of Pa, so the transitions from or to them are unreliable.", "The remaining notes are on the crystal's structure and ground state.", "Few compounds of Pa have been made, so a missing competing phase is likelier than usual.", "The gap in r²SCAN is typically 20 to 30% too narrow, by our tests.", "With spin–orbit coupling a gap in r²SCAN is usually too narrow, so it needn't be nearer the real one than the gap without."], "caution": "Some of these results are doubtful; see the notes after them.", "values": {"refractive_index_at_long_wavelengths": 2.67, "electronic_permittivity": 7.14, "refractive_index_at_589_nm": 3.17, "refractive_index_at_589_nm_by_polarisation": {"across c": 3.4, "along c": 2.66}, "birefringence_at_long_wavelengths": 0.327, "birefringence_at_589_nm": 0.74, "abbe_number": null, "onset_of_direct_absorption_at_1_per_μm_eV": 2.06, "onset_above_band_gap_eV": 0.04, "onset_of_direct_absorption_at_10_per_μm_eV": 2.5, "direct_absorption_at_589_nm_per_μm": 2.4, "efficiency_of_an_ideal_solar_cell_0.5_μm_thick_by_direct_absorption_percent": 20.7}, "structure": {"cell": {"a": 5.363, "c": 4.183}, "sites": [["Tl", "1a", 0, 0, 0], ["Pa", "1d", 0.5, 0.5, 0.5], ["O", "1c", 0.5, 0.5, 0], ["S", "2e", 0, 0.5, 0.5]], "relaxed_in": "r²SCAN", "starting_structure": "a calculated one from the Alexandria database"}, "ground_state": {"method": "r²SCAN", "program": "dft", "energy_above_hull_meV_per_atom": 0, "magnetic_order": "none"}, "notes_on_the_results": {"notes": ["Every transition is moved up by 0.70 eV, which without the coupling would make the least direct gap 2.35 eV, as in HSE06. The coupling narrows r²SCAN's least direct gap by 0.29 eV, to 1.36 eV, which the shift makes 2.06 eV. It narrows r²SCAN's band gap by 0.28 eV, and the same change turns the 2.30 eV in HSE06 into 2.02 eV.", "Some polarisation reaches 1 per μm at 2.06 eV, and at 2.45 eV all of them do, a spread of 0.39 eV. By axis, it is first reached at 2.06 eV across c and 2.45 eV along c.", "Up to 9 eV, the mean ε₂, smoothed by 0.1 eV, has peaks of 11 at 5.0 eV, 7.4 at 6.4 eV and 7.2 at 7.9 eV.", "Light of 589 nm lies above the direct gap, so the index there is the real part of a complex one, which we haven't tested and which can change fast with the wavelength. The mean index rises by 0.2275 from 656 to 486 nm, for an Abbe number of 9.5, which doesn't count, since the crystal absorbs at or near those wavelengths.", "Sunlight (AM1.5G) offers 14.2 mA/cm² above the band gap of 2.02 eV, of which a film 500 nm thick on a mirror, with no reflection at its front, absorbs 13.1. With only the radiative loss of a perfect absorber with that gap, a film's efficiency would be 20.7%.", "Without the coupling, by the same functional and shift, absorption would reach 1 per μm at 2.35 eV, which is 0.05 eV above its band gap of 2.30 eV; the spread between polarisations would be 0.35 eV; the index at 589 nm would be 3.02; a film's efficiency would be 15.2%."]}, "run_times": {"this_property": ["r²SCAN single point, 2 runs (5 atoms): 7 s (72 k-points) and 10 s (300 k-points) on 4 vCPUs (Intel Xeon).", "HSE06 single point with band energies (5 atoms, 108 k-points, bands at 3 k-points): 36 s on 16 vCPUs (Intel Xeon).", "r²SCAN+SOC single point with band energies (5 atoms, 72 k-points, with a search for the band edges over many further k-points): 4 s on 16 vCPUs (AMD EPYC).", "r²SCAN+SOC single point with independent-particle optics (5 atoms, 175 k-points, 37,800-point k-mesh for the optics, 70 empty bands): 26 min on 32 vCPUs (Intel Xeon).", "r²SCAN single point with independent-particle optics (5 atoms, 175 k-points, 37,800-point k-mesh for the optics, 57 bands): 85 s on 16 vCPUs (AMD EPYC).", "r²SCAN single point with independent-particle optics (5 atoms, 128 k-points, 57 bands, k·p interpolation between the k-points): 37 s on 4 vCPUs (Intel Xeon).", "Together these used 14 vCPU-hours."]}}